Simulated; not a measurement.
{"reaction": "TaF(OH)4 → TaF(OH)3 + OH", "what": "Loss of OH from fluorotetrahydroxotantalum as a radical, in the gas", "ligands": {"OH": "hydroxo"}, "about": "Each species is calculated as one uncharged molecule in vacuum, in its lowest form found, whatever its form in a real solid, liquid or vapour. Molecules are chosen to fill series, and some have never been made.", "series": ["Loss of OH from Ta(OH)4Z as a radical, in the gas", "Loss of OH from Ta(OH)ₙF₅₋ₙ as a radical, in the gas"], "method": {"program": "The DFT code, in Gaussian basis sets, with all electrons and scalar relativity (X2C).", "structures": "Shapes, conformers and spins were searched with the learned potential OrbMol-v2. The lowest few of each spin were then relaxed in PBE0-D3(BJ), which also gave the harmonic vibrations. That used x2c-TZVPPall on C and H, and the energies' basis on other atoms.", "energies": "Single points on those structures, each with a search for lower electronic states, in x2c-TZVPPall (quadruple zeta from K on) with added diffuse functions, and with no counterpoise correction. Open shells are unrestricted, and so is a singlet where that lowers it. Each species has the spin that is lowest in ωB97M-V, which is the main method. ωB97M(2) is a double hybrid. Its second-order term can fail badly for a partly filled d shell, above all in the first row.", "CCSD(T)": "On restricted Hartree–Fock orbitals, in x2c-TZVPPall, plus MP2's change on going to x2c-QZVPPall with added diffuse functions. Hf to Hg instead have cc-pwCVTZ-PP and cc-pwCVQZ-PP, with core potentials. The valence is correlated, with any shells just under it, and the rest is frozen. It isn't extrapolated to a complete basis.", "thermal_terms": "An ideal gas at 1 bar, of rigid rotors with PBE0-D3(BJ)'s unscaled harmonic vibrations. The entropy of modes under about 100 cm⁻¹ is damped by Grimme's formula. Only one conformer counts, so entropies and free energies of floppy molecules are rough. All the methods share these terms, and the spin–orbit shift.", "charges_and_bond_orders": "Intrinsic charges and spin populations come from the DFT code's own form of intrinsic atomic orbitals, and bond orders are Wiberg–Mayer indices in similar orbitals.", "spin_orbit_coupling": "Its shift is that of self-consistent two-component PBE0, in a triple-zeta basis with spin–orbit core potentials on heavy atoms. A light degenerate radical has its first-order lowering instead, and a free F, Cl or Br atom has its hydride's shift plus that lowering (an atom's from the DFT code's built-in PBE atom)."}, "check_against_measurements": "This reaction counts as unchecked, as the check had too few cases like it. On 30 measured transition metals' bond enthalpies (nearly all to F, Cl or methyl, and none of them to Zr or Hf), ωB97M-V is off by a mean of 18 kJ/mol (4.8%), and passes the marks that were set beforehand.", "check_of_the_search": "Of 139 random reactions that were searched again, with 2.5 times the effort and other random starts, 0 of 263 species and 2 of 32 saddles came out over 4 kJ/mol lower. The largest fall in a barrier was 41 kJ/mol (13%). The reaction enthalpies moved by a mean of 0.1 kJ/mol (0.04%). That leaves out 1 whose repeat hadn't ended.", "products_less_reactants": {"enthalpy_at_298_K_kJ_per_mol": {"ωB97M-V": 478.5, "PBE0-D3(BJ)": 468.2, "r²SCAN-D4": 478.0, "ωB97M(2)": 487.4, "CCSD(T)": 489.5}, "agreement": "The 5 values agree on its sign. They span 21 kJ/mol, or 4% of ωB97M-V's.", "its_parts_kJ_per_mol": {"ωB97M-V electronic energy": 490.5, "spin–orbit shift": -1.8, "PBE0-D3(BJ) zero-point energy": -16.2, "heating to 298 K": 6.0}, "PBE0-D3(BJ)_entropy_at_298_K_J_per_mol_K": 184, "ωB97M-V_Gibbs_energy_at_1_bar_kJ_per_mol": {"298 K": 424, "500 K": 385, "700 K": 347}, "D3(BJ)_dispersion's_part_of_PBE0's_value_kJ_per_mol": 4.7}, "the_broken_bond_in_PBE0-D3(BJ)": {"ligand": "OH", "distances_Å": {"Ta–O": 1.905}, "bond_order": 0.96, "relaxed_force_constant_N_per_m": 346, "ligand's_intrinsic_charge_e": -0.38, "ligand's_Bader_charge_e": -0.59, "electronic_energy_to_part_the_unrelaxed_fragments_kJ_per_mol": 530, "their_relaxation_afterwards_kJ_per_mol": {"the rest": -50, "the ligand": 0}}, "ceilings_on_the_rate": {"method": "A rough ceiling, as no path was searched: the equilibrium constant, times the rate at which the two products would rejoin if every collision of hard spheres 5 Å across did so, and at most kT/h. A barrier to rejoining, a change of spin or the need to line up makes the real rate lower, perhaps by powers of ten. It's the forward rate alone, in the high-pressure limit, so a small molecule at a reactor's pressure can be far slower, and a surface far faster. The rates aren't checked against measurements, and an error of 10 kJ/mol changes one 8-fold at 300 °C. The methods share their entropies, whose error can be tenfold too, and isn't in the spread.", "200 °C": {"log10_of_the_rate_per_s": {"ωB97M-V": -33.1, "PBE0-D3(BJ)": -32.0, "r²SCAN-D4": -33.0, "ωB97M(2)": -34.1, "CCSD(T)": -34.3}, "spread_across_methods_in_powers_of_ten": 2.4, "in_ωB97M-V": {"set_by": "the products' parting", "ΔH_kJ_per_mol": 479, "log10_of_the_prefactor_of_exp(−ΔH/RT)_per_s": 19.7}}, "300 °C": {"log10_of_the_rate_per_s": {"ωB97M-V": -23.9, "PBE0-D3(BJ)": -23.0, "r²SCAN-D4": -23.8, "ωB97M(2)": -24.7, "CCSD(T)": -24.9}, "spread_across_methods_in_powers_of_ten": 1.9, "in_ωB97M-V": {"set_by": "the products' parting", "ΔH_kJ_per_mol": 478, "log10_of_the_prefactor_of_exp(−ΔH/RT)_per_s": 19.7}}, "400 °C": {"log10_of_the_rate_per_s": {"ωB97M-V": -17.4, "PBE0-D3(BJ)": -16.6, "r²SCAN-D4": -17.4, "ωB97M(2)": -18.1, "CCSD(T)": -18.3}, "spread_across_methods_in_powers_of_ten": 1.7, "in_ωB97M-V": {"set_by": "the products' parting", "ΔH_kJ_per_mol": 477, "log10_of_the_prefactor_of_exp(−ΔH/RT)_per_s": 19.6}}}, "species": [{"species": "TaF(OH)4", "name": "fluorotetrahydroxotantalum", "formula": "H4FO4Ta", "spin": "singlet", "starts_relaxed": {"by the learned potential": 44, "by DFT, until clearly higher": 4}, "in_PBE0-D3(BJ)": {"bonds_to_the_centre": [{"ligand": "F", "count": 1, "distances_Å": {"Ta–F": 1.933}, "bond_order": 0.65, "relaxed_force_constant_N_per_m": 314, "ligand's_intrinsic_charge_e": -0.56}, {"ligand": "OH", "count": 3, "distances_Å": {"Ta–O": 1.902}, "bond_order": 0.96, "relaxed_force_constant_N_per_m": 355, "ligand's_intrinsic_charge_e": -0.37}, {"ligand": "OH", "count": 1, "distances_Å": {"Ta–O": 1.861}, "bond_order": 1.07, "relaxed_force_constant_N_per_m": 479, "ligand's_intrinsic_charge_e": -0.3}], "angles_degrees": {"F–Ta–O": [86, 87, 179], "O–Ta–O": [93, 94, 119, 120]}, "centre's_charge_e": {"intrinsic": 1.98, "Bader": 3.1}, "dipole_moment_D": 0.08, "highest_filled_level_eV": -9.38, "orbital_gap_eV": 8.4, "zero_point_energy_kJ_per_mol": 145.3, "entropy_at_298_K_J_per_mol_K": 389, "strongest_harmonic_infrared_bands_[cm⁻¹,km/mol]": [[421, 235], [634, 448], [646, 240], [3916, 429], [4023, 303]], "atoms_Å": "Ta 0.000 0.000 0.000; F 1.851 0.080 0.549; O -0.306 -1.039 1.563; H 0.421 -1.245 2.154; O -1.780 -0.036 -0.541; H -2.678 0.039 -0.844; O 0.631 -0.860 -1.576; H 1.569 -1.021 -1.686; O 0.030 1.901 0.122; H 0.841 2.337 0.389"}}, {"species": "TaF(OH)3", "name": "fluorotrihydroxotantalum", "formula": "H3FO3Ta", "spin": "doublet", "⟨S²⟩_in_ωB97M-V": 0.751, "starts_relaxed": {"by the learned potential": 32, "by DFT, until clearly higher": 5}, "in_PBE0-D3(BJ)": {"bonds_to_the_centre": [{"ligand": "F", "count": 1, "distances_Å": {"Ta–F": 1.882}, "bond_order": 0.78, "relaxed_force_constant_N_per_m": 411, "ligand's_intrinsic_charge_e": -0.51}, {"ligand": "OH", "count": 3, "distances_Å": {"Ta–O": 1.892}, "bond_order": 1.01, "relaxed_force_constant_N_per_m": 381, "ligand's_intrinsic_charge_e": -0.37}], "angles_degrees": {"F–Ta–O": [94, 96, 138], "O–Ta–O": [97, 99, 141]}, "centre's_charge_e": {"intrinsic": 1.6, "Bader": 2.56}, "centre's_intrinsic_spin_population": 0.97, "dipole_moment_D": 2.53, "highest_filled_level_eV": -5.17, "orbital_gap_eV": 3.62, "zero_point_energy_kJ_per_mol": 106.6, "entropy_at_298_K_J_per_mol_K": 390, "strongest_harmonic_infrared_bands_[cm⁻¹,km/mol]": [[210, 163], [499, 204], [513, 315], [3975, 475], [3982, 143]], "atoms_Å": "Ta 0.000 0.000 0.000; F -0.399 -1.754 -0.553; O 0.287 0.639 -1.757; H 0.995 1.084 -2.216; O -0.907 1.495 0.725; H -1.777 1.871 0.616; O 0.938 -0.481 1.569; H 1.856 -0.538 1.823"}}, {"species": "OH", "name": "hydroxyl radical", "formula": "HO", "smiles": "[OH]", "spin": "doublet", "⟨S²⟩_in_ωB97M-V": 0.753}], "run_times": ["search over shapes, conformers and spins, with the learned potential OrbMol-v2, 3 runs (2 to 10 atoms): 14 to 82 s each on 4 vCPUs (AMD EPYC, Intel Xeon).", "PBE0-D3(BJ) relaxations and vibrations, in the DFT code, 3 runs (2 to 10 atoms): 5 to 2,181 s each on 4 vCPUs (AMD EPYC).", "single points in four functionals, with PBE0's charges and bond orders, in the DFT code, 3 runs (2 to 10 atoms): 8 to 145 s each on 4 vCPUs (AMD EPYC).", "PBE0 single points without and with spin–orbit coupling, in the DFT code, 3 runs (2 to 10 atoms): 4 to 47 s each on 4 vCPUs (AMD EPYC).", "CCSD(T) in a triple-zeta basis, and MP2 in a quadruple-zeta one, in the DFT code, 2 runs (8 to 10 atoms): 91 to 282 s each on 16 vCPUs (AMD EPYC).", "CCSD(T) in a triple-zeta basis, and MP2 in a quadruple-zeta one, in the DFT code (2 atoms): 3 s on 4 vCPUs (AMD EPYC).", "PBE0-D3(BJ) single points of the two unrelaxed fragments, in the DFT code (8 atoms): 16 s on 4 vCPUs (AMD EPYC)."]}